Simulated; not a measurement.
{"formula": "InSbSeS2", "space_group": "P2_1/m", "property": "effective masses", "method": {"name": "r²SCAN+rVV10 without spin–orbit coupling or phonons, as the bare bands' conductivity masses, averaged over each edge's carriers at 300 K", "program": "The DFT code and BoltzTraP2 26.3.1", "known_error": "In our tests against HSE06 with spin–orbit coupling, r²SCAN's mean masses were 8% off for the electrons of 12 semiconductors and 13% off for the holes of nine, which were mostly too light."}, "notes": ["The layers lie in the bc plane.", "A carrier's mass is the harmonic mean over directions.", "The distance to the next band is the least at one k-point, among the states within 0.1 eV of the edge.", "Coordinates of k are in the reciprocal axes of the conventional cell.", "The remaining notes are on the crystal's structure and ground state.", "The gap in r²SCAN+rVV10 is typically 20 to 30% too narrow, by our tests."], "structure": {"cell": {"a": 6.314, "b": 5.334, "c": 7.893, "beta": 99.1}, "sites": [["In", "2e", 0.1233, 0.25, 0.3747], ["Sb", "2e", 0.2368, 0.25, 0.9385], ["Se", "2e", 0.4739, 0.25, 0.2506], ["S", "2e", 0.8897, 0.25, 0.0651], ["S", "2e", 0.9236, 0.25, 0.6166]], "relaxed_in": "r²SCAN+rVV10", "starting_structure": "a calculated one from the Alexandria database"}, "values": {"electron_mass_mₑ": 0.34, "electron_masses_by_direction_mₑ": {"along b": 0.19, "at 11° from [10−1]": 0.33, "at 2° from [101]": 1.5}, "electron_mass_within_layers_mₑ": 0.29, "electron_density_of_states_mass_mₑ": 1.1, "effective_density_of_conduction_states_at_300_K_per_cm3": 3e+19, "conduction_bottom_at": "near k = (0.25, 0, 0.07)", "distance_to_the_next_conduction_band_eV": 0.45, "hole_mass_mₑ": 0.53, "hole_masses_by_direction_mₑ": {"at 5° from [101]": 0.26, "along b": 0.68, "at 18° from [10−1]": 2.9}, "hole_mass_within_layers_mₑ": 0.5, "hole_density_of_states_mass_mₑ": 1.8, "effective_density_of_valence_states_at_300_K_per_cm3": 5.8e+19, "valence_top_at": "near k = (0.37, 0.45, 0.12)", "distance_to_the_next_valence_band_eV": 0.0}, "ground_state": {"method": "r²SCAN+rVV10", "program": "dft", "energy_above_hull_meV_per_atom": 123, "magnetic_order": "none"}, "run_times": {"this_property": ["r²SCAN+rVV10 single point with band energies, 6 runs (10 atoms, 36 k-points): from 6 s (bands at 63 k-points) to 15 s (bands at 320 k-points) on 16 vCPUs (AMD EPYC), summing to 70 s.", "r²SCAN+rVV10 single point with band energies (10 atoms, 36 k-points, bands at 2 k-points): 9 s on 4 vCPUs (AMD EPYC).", "BoltzTraP2, band interpolation and Boltzmann transport (10 atoms, 5 bands, 672 irreducible k-points): 31 s on 4 vCPUs (AMD EPYC).", "Together these used 21 vCPU-minutes."]}}